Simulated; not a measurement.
{"formula": "CaIrGaAl3", "space_group": "Pmma", "property": "electric field gradients and quadrupole couplings", "method": {"name": "r²SCAN", "program": "dft", "known_error": "These runs use's own PAW data, which differ from the ground state's."}, "notes": ["The gradients are for atoms at rest. Vzz is the tensor's principal value of largest size. A coupling is the size of eQVzz/h, for the isotope's tabulated quadrupole moment Q (Stone, IAEA, INDC(NDS)-0833, 2021). A site's number counts its element's sites in the structure's order.", "Spin–orbit coupling is left out, which can move the gradients at and beside Ir. In our tests it moved some heavy elements' by next to nothing, and Bi's in Bi₂Se₃ by over half.", "At Ca, Ga, Al1 and Al2, a coarser mesh of k-points may change the gradient by up to a quarter, or by 0.04 × 10²¹ V/m² where it is small."], "caution": "Some of these results are doubtful; see the notes after them.", "structure": {"cell": {"a": 7.809, "b": 4.068, "c": 6.961}, "sites": [["Ca", "2e", 0.25, 0, 0.383], ["Ir", "2e", 0.25, 0, 0.8058], ["Ga", "2f", 0.25, 0.5, 0.0633], ["Al", "2a", 0, 0, 0], ["Al", "4j", 0.0696, 0.5, 0.6988]], "relaxed_in": "r²SCAN", "starting_structure": "a calculated one from the Open Quantum Materials Database"}, "values": {"sites": {"Ca": {"Vzz_1e21_V_per_m2": -2.73, "asymmetry": 0.82, "isotope": "43Ca", "quadrupole_coupling_size_MHz": 2.7, "highest_NQR_line_MHz": 0.536}, "Ir": {"Vzz_1e21_V_per_m2": 6.86, "asymmetry": 0.53, "Vzz_axis": "along c", "isotope": "191Ir", "quadrupole_coupling_size_MHz": 135, "highest_NQR_line_MHz": 70.9}, "Ga": {"Vzz_1e21_V_per_m2": 1.73, "asymmetry": 0.53, "isotope": "69Ga", "quadrupole_coupling_size_MHz": 7.16, "highest_NQR_line_MHz": 3.75}, "Al1": {"Vzz_1e21_V_per_m2": -6.95, "asymmetry": 0.13, "isotope": "27Al", "quadrupole_coupling_size_MHz": 24.6, "highest_NQR_line_MHz": 7.36}, "Al2": {"Vzz_1e21_V_per_m2": 2.38, "asymmetry": 0.74, "isotope": "27Al", "quadrupole_coupling_size_MHz": 8.44, "highest_NQR_line_MHz": 2.33}}}, "ground_state": {"method": "r²SCAN", "program": "dft", "energy_above_hull_meV_per_atom": 95, "magnetic_order": "none"}, "notes_on_the_results": {"notes": ["By Löwdin's projections in the DFT code, Ir's d orbitals hold 8.21 electrons, and dxy + dx²−y² − (dxz + dyz)/2 − dz² is −0.05, with z along the axis of Vzz. These counts move charge from anions to cations, so they compare only between sites with like neighbours, and to about 0.03 electron. A positive imbalance makes Vzz more positive, but uneven p orbitals, which aren't counted, often outweigh it.", "The gradient at Ir is less sure than the known error says.", "Where the asymmetry is near 1, Vzz's sign and axis say little."]}, "run_times": {"this_property": ["r²SCAN single point with electric field gradients (12 atoms, 840 k-points): 44 s on 4 vCPUs (Intel Xeon).", "r²SCAN single point with electric field gradients on a coarser k-mesh as a check (12 atoms, 420 k-points): 37 s on 4 vCPUs (Intel Xeon).", "r²SCAN single point (12 atoms, 400 k-points): 44 s on 4 vCPUs (Intel Xeon).", "Together these used 8.3 vCPU-minutes."]}}